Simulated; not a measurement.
{"formula": "Ba2Sc2P2O", "space_group": "I4/mmm", "property": "one free layer's structure and bands, and the energy to peel it off the crystal", "method": {"name": "r²SCAN+rVV10", "program": "dft", "known_error": "Layers with moments or a Hubbard U are all but untested against measurement, and in our tests of r²SCAN+rVV10 on others its exfoliation energies lay within the wide scatter of measurements for three crystals and 35% under the one measurement for a fourth, and of gapless layers only graphene has been compared, whose work function it put 0.3 eV too low."}, "notes": ["Those differ slightly, which adds to the error of any difference between the runs, and can by itself fail a check.", "The layer's values leave out spin–orbit coupling.", "The free layer keeps the order of spins that it has within the crystal, and no other was tried.", "r²SCAN can give a metal moments that the real one lacks, so the layer's may be false, and so may the bands that it has with them.", "The layer was relaxed with about 14 Å of vacuum between its images, keeping its symmetry, and wasn't tested for distortions or unstable vibrations. Its cell is converged to about 0.3% by its stress, with any steps made between relaxations in fixed cells.", "The space group and the ground state are the bulk crystal's, as are the sizes of the errors in the later notes, though their warnings about the method hold for the layer too."], "caution": "Some of these results are doubtful; see the notes after them.", "values": {"exfoliation_energy_meV_per_Å2": 42.1, "exfoliation_energy_meV_per_atom": 107, "layer_band_gap_eV": 0.0, "layer_states_at_fermi_level_per_eV_per_atom": 0.66, "layer_work_function_eV": 2.83, "layer_magnetic_order": "ferromagnetic", "layer_net_moment_μB_per_formula_unit": 0.58, "layer_thickness_between_outermost_nuclei_Å": 6.22, "layer_strain_when_freed_percent": 0.0, "layer_spacing_in_the_crystal_Å": 10.49, "shortest_contact_between_layers_Å": 5.07}, "structure": {"free_layer": {"layer_group_in_its_standard_setting": "p4/mmm", "cell": {"a": 4.224, "b": 4.224, "gamma": 90.0}, "columns": ["element", "x", "y", "height_Å"], "atoms": [["Ba", 0.0, 0.0, -3.11], ["Ba", 0.0, 0.0, 3.11], ["Sc", 0.0, 0.5, 0.0], ["Sc", 0.5, 0.0, 0.0], ["P", 0.5, 0.5, -1.821], ["P", 0.5, 0.5, 1.821], ["O", 0.0, 0.0, 0.0]], "relaxed_in": "r²SCAN+rVV10"}, "bulk_crystal": {"cell": {"a": 4.224, "c": 20.972}, "sites": [["Ba", "4e", 0, 0, 0.1524], ["Sc", "4c", 0, 0.5, 0], ["P", "4e", 0, 0, 0.4143], ["O", "2a", 0, 0, 0]], "relaxed_in": "r²SCAN+rVV10", "starting_structure": "a guess, made by putting other elements into another crystal's structure, and relaxing or resizing it with learned potentials"}}, "ground_state": {"method": "r²SCAN+rVV10", "program": "dft", "energy_above_hull_meV_per_atom": 0, "magnetic_order": "ferromagnetic", "kind_of_order_is_decided_in_this_method": false}, "notes_on_the_results": {"notes": ["The shortest contact between the crystal's layers is Ba–Ba, which may be partly a chemical bond, unlike those in the van der Waals crystals of our tests.", "The remaining notes are on the crystal's structure and ground state.", "The crystal's relaxation moved far from the starting structure.", "The magnetic order is undecided, since no order with opposed spins was tried. DFT often gives a metal weak moments that the real one lacks, so this one's may not be real."]}, "run_times": {"this_property": ["r²SCAN+rVV10 single point, 2 runs (7 atoms, 1,183 k-points, spin-polarised): 71 s to 1.9 min each on 16 vCPUs (AMD EPYC).", "r²SCAN+rVV10 single point, 2 runs (7 atoms, 169 k-points, spin-polarised, cell with vacuum): 86 to 99 s each on 4 vCPUs (AMD EPYC).", "r²SCAN+rVV10 relaxation in a fixed cell, 2 runs (7 atoms, 169 k-points, spin-polarised, cell with vacuum, 4 steps): 63 to 87 s each on 16 vCPUs (AMD EPYC).", "r²SCAN+rVV10 single point with band energies (7 atoms, 169 k-points, bands at 77 k-points, spin-polarised, cell with vacuum): 33 s on 16 vCPUs (AMD EPYC).", "Together these used 1.8 vCPU-hours."]}}